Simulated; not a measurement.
{"formula": "EuSe", "space_group": "Fm-3m", "property": "the electronic and static permittivities, Born charges and optical vibrations at Γ", "method": {"name": "the dielectric response, starting from the crystal as relaxed in HSE06", "program": "our DFT code", "run_in": "HSE06", "as_run": ["Our DFT code calculated the response to a field and the vibrations at Γ by perturbation theory in HSE06, for the relaxed crystal, in its magnetic order."], "by_quantity": ["birefringence: HSE06, of the electrons alone, at long wavelengths; in size", "refractive index: HSE06, of the electrons alone, at long wavelengths"], "in_general": "Perturbation theory gives the electronic permittivity and, except in most magnets, the Born charges. Where it can't take the ground state's functional, another stands in. Harmonic vibrations give the ions' part. Against measurements, r²SCAN's electronic permittivity was typically 5% off (HSE06's 2%), at worst 31% high or 66% low, and the top frequency 3%. Across 120 crystals, r²SCAN's static permittivity was typically 4% off below 20, and 21% above. Our DFT code gives the electrons' response and force constants. A repeat uses VASP. Our own scripts take slopes where runs give only forces or Berry phases, impose symmetry and sum rules, find the modes, and apply Gonze and Lee's formulas.", "caveats": ["In our test on EuS, HSE06's electronic permittivity was about two fifths above the measured one."]}, "notes": ["In our test on EuS, HSE06's electronic permittivity was about two fifths above the measured one."], "values": {"electronic_permittivity": 6.03, "static_permittivity": 13.0, "refractive_index": 2.456, "birefringence": 0, "lowest_optical_vibration_at_Γ_in_cm⁻¹": 119, "highest_vibration_at_Γ_without_the_longitudinal_shift_in_cm⁻¹": 119, "highest_vibration_at_Γ_with_the_longitudinal_shift_in_cm⁻¹": 175}, "structure": {"cell": {"a": 6.213}, "sites": [["Eu", "4a", 0, 0, 0], ["Se", "4b", 0.5, 0.5, 0.5]], "relaxed_in": "HSE06", "starting_structure": "a measured one from the Crystallography Open Database"}, "notes_on_the_results": {"notes": ["Our DFT code calculated the response to a field and the vibrations at Γ by perturbation theory in HSE06, for the relaxed crystal, in its magnetic order.", "Electronic permittivity ε∞, with the ions held: 6.03. Well below the gap and above the vibrations, the mean gives a refractive index of 2.456.", "Born charges in e, as means over directions: Eu +2.50, Se −2.50.", "Static permittivity, with the ions free and the cell held: 13.0. The ions' part comes from the vibration at 119 cm⁻¹, whose kinetic energy is 66% Se and 34% Eu.", "Optical vibrations at Γ, without the longitudinal shift, in cm⁻¹: 119* (×3). Those marked * are infrared-active. With the field that a long polar wave brings, the highest frequency in any direction is 175 cm⁻¹."]}, "run_times": {"this_calculation": ["Our DFT code, HSE06 DFPT Γ-point phonons with their ground state (2 atoms, 9×9×9 k-mesh, spin-polarised): 4.2 min on 32 vCPUs (Intel Xeon).", "Our DFT code, HSE06 single point (2 atoms, 5×5×5 k-mesh, spin-polarised): 9 s on 16 vCPUs (AMD EPYC).", "Our DFT code, HSE06 DFPT permittivity and Born charges with their ground state (2 atoms, 5×5×5 k-mesh, 6×6×6 k-mesh for the field's response in a reduced basis, 3×3×3 k-mesh for the exact exchange in that response, spin-polarised): 83 s on 16 vCPUs (Intel Xeon).", "Together these used 2.7 vCPU-hours."]}}